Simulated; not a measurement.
{"formula": "LaZnSi", "space_group": "I-4m2", "property": "Bader charges", "method": {"name": "r²SCAN, with Bader's analysis of the density", "program": "our DFT code", "known_error": "In our tests on over 100 crystals, our DFT code's and VASP's mean charges of an element differed by 0.01 e in the median, and by about 0.3 e at most, in perchlorates, where our DFT code's match a calculation with all the electrons."}, "notes": ["A Bader charge is not an oxidation state: in a salt it's usually smaller, and in an alloy it also counts how the atoms share the space.", "Our own script averages the atoms' charges, and gives any maximum of the density on a bond between two like atoms of a non-metal or metalloid to those atoms.", "Electrons between the atoms, as in an electride, count as an atom's unless the density has a maximum there."], "caution": "The crystal's structure or ground state is in some doubt; see the notes after the results.", "structure": {"cell": {"a": 4.294, "c": 14.569}, "sites": [["La", "2a", 0, 0, 0], ["La", "2c", 0, 0.5, 0.25], ["Zn", "4e", 0, 0, 0.4154], ["Si", "4f", 0, 0.5, 0.6682]], "relaxed_in": "r²SCAN", "starting_structure": "a calculated one from the Alexandria database"}, "values": {"mean_charges_e": {"La": 1.45, "Zn": -0.5, "Si": -0.95}, "mean_basin_volumes_Å3": {"La": 23.3, "Zn": 20.0, "Si": 23.9}}, "ground_state": {"method": "r²SCAN", "program": "our DFT code", "energy_above_hull_meV_per_atom": 28, "magnetic_order": "ferromagnetic", "kind_of_order_is_decided_in_this_method": false}, "notes_on_the_results": {"notes": ["The remaining notes are on the crystal's structure and ground state.", "The crystal lies 28 meV per atom above another structure of this formula, one built by analogy with a form of LaZnSn, in space group P6_3/mmc.", "The magnetic order is undecided, since a rougher run with opposed spins, which are slight within the atomic spheres, ended near or below parallel spins and wasn't followed up. DFT often gives a metal weak moments that the real one lacks, so this one's may not be real."]}, "run_times": {"this_property": ["Our DFT code, r²SCAN single point with Bader charges (6 atoms, 800 k-points, spin-polarised): 87 s on 4 vCPUs (Intel Xeon)."]}}